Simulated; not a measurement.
{"formula": "CaSc2S4", "space_group": "Cmcm", "property": "effective masses", "method": {"name": "r²SCAN without spin–orbit coupling or phonons, as the bare bands' conductivity masses, averaged over each edge's carriers at 300 K", "program": "The DFT code and BoltzTraP2 26.3.1", "known_error": "In our tests against HSE06 with spin–orbit coupling, r²SCAN's mean masses were 8% off for the electrons of 12 semiconductors and 13% off for the holes of nine, which were mostly too light."}, "notes": ["A carrier's mass is the harmonic mean over directions.", "The distance to the next band is the least at one k-point, among the states within 0.1 eV of the edge.", "Coordinates of k are in the reciprocal axes of the conventional cell.", "The remaining notes are on the crystal's structure and ground state.", "The gap in r²SCAN is typically 20 to 30% too narrow, by our tests."], "values": {"electron_mass_mₑ": 0.65, "electron_masses_by_direction_mₑ": {"along a": 0.34, "along b": 0.91, "along c": 1.6}, "electron_density_of_states_mass_mₑ": 0.78, "effective_density_of_conduction_states_at_300_K_per_cm3": 1.7e+19, "conduction_bottom_at": "zone-boundary point k = (0, 1, 0)", "distance_to_the_next_conduction_band_eV": 0.07, "hole_mass_mₑ": 0.82, "hole_masses_by_direction_mₑ": {"along c": 0.41, "along b": 1.3, "along a": 2.4}, "hole_density_of_states_mass_mₑ": 0.97, "effective_density_of_valence_states_at_300_K_per_cm3": 2.4e+19, "valence_top_at": "Γ", "distance_to_the_next_valence_band_eV": 0.06}, "structure": {"cell": {"a": 3.73, "b": 12.241, "c": 12.747}, "sites": [["Ca", "4c", 0, 0.1123, 0.25], ["Sc", "8f", 0, 0.3657, 0.069], ["S", "4a", 0, 0, 0], ["S", "4c", 0, 0.4468, 0.25], ["S", "8f", 0, 0.2704, 0.6138]], "relaxed_in": "r²SCAN", "starting_structure": "a calculated one from the Alexandria database"}, "ground_state": {"method": "r²SCAN", "program": "dft", "energy_above_hull_meV_per_atom": 10, "magnetic_order": "none"}, "notes_on_the_results": {"notes": ["The remaining notes are on the crystal's structure and ground state.", "The crystal lies 10 meV per atom above another structure of this formula, a measured one (COD 2106988) in space group Pnma."]}, "run_times": {"this_property": ["r²SCAN single point with band energies, 6 runs (14 atoms, 40 k-points): from 8 s (bands at 50 k-points) to 20 s (bands at 320 k-points) on 16 vCPUs (AMD EPYC), summing to 84 s.", "BoltzTraP2, band interpolation and Boltzmann transport (14 atoms, 6 bands, 496 irreducible k-points): 14 s on 4 vCPUs (Intel Xeon).", "Together these used 23 vCPU-minutes."]}}